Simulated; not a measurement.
{"material": "amorphous Al₄₃Ge₄₂Si₁₀Ga₅ oxide", "nominal_atomic_percent": {"Al": 15.58, "Ga": 1.81, "Ge": 15.22, "O": 63.77, "Si": 3.62}, "how_its_cells_were_made": "The learned potential PET-MAD-S 1.6 cooled 6 melts of about 101 atoms (starting temperature 3300 to 3800 K) at 72 to 84 K/ps, with its pressure corrected to DFT's, to 45% of their starting temperature, and then to 300 K in a few ps. VASP, in r²SCAN+rVV10 without spin, then relaxed each glass's atoms and volume at 0 K. Springs kept the hot anions from pairing. So fast a quench leaves more disorder than a real glass has, and the composition may really crystallise or unmix.", "cell": "Number 4 of 6. One cell's values scatter about the glass's.", "atoms_in_the_cell": {"Al": 15, "Ga": 1, "Ge": 16, "O": 64, "Si": 4}, "structure": {"method": "A learned potential's quench, last relaxed in r²SCAN+rVV10 by our DFT code.", "cubic_cell_side_angstrom": 11.024, "positions_angstrom": {"Al": [[3.61, 7.45, 2.76], [8.67, 8.55, 6.86], [3.78, 1.93, 2.8], [4.61, 0.49, 5.61], [1.76, 10.4, 5.87], [2.42, 4.42, 3.26], [3.42, 6.41, 5.52], [7.93, 3.42, 9.7], [10.82, 10.86, 3.56], [1.37, 2.4, 0.79], [6.4, 10.83, 10.68], [5.42, 3.3, 0.57], [6.72, 10.59, 7.63], [1.68, 1.13, 8.52], [10.73, 4.61, 10.34]], "Ga": [[6.11, 8.09, 9.45]], "Ge": [[9.04, 0.43, 8.82], [3.68, 9.54, 7.91], [9.42, 3.05, 1.58], [2.0, 8.45, 0.36], [6.37, 7.06, 5.16], [3.66, 3.42, 5.58], [7.9, 9.82, 4.05], [0.69, 2.25, 5.34], [2.72, 3.82, 9.59], [7.1, 6.08, 7.98], [10.29, 2.87, 7.9], [6.93, 1.17, 2.25], [0.65, 7.71, 6.88], [2.98, 10.15, 3.11], [10.21, 9.8, 0.41], [3.29, 0.1, 10.86]], "O": [[5.42, 9.47, 8.2], [3.01, 0.29, 1.74], [6.32, 9.11, 10.81], [9.88, 7.09, 2.53], [7.81, 8.74, 2.72], [1.85, 3.55, 4.99], [1.45, 10.19, 4.13], [10.7, 5.91, 0.41], [4.83, 7.04, 1.63], [10.02, 7.61, 6.42], [7.15, 5.92, 6.24], [2.25, 2.75, 8.3], [3.27, 7.92, 8.32], [4.87, 0.65, 10.6], [3.95, 4.93, 6.28], [9.64, 4.52, 2.45], [6.17, 0.14, 6.17], [4.81, 7.48, 5.73], [2.32, 6.91, 10.67], [9.09, 8.49, 0.41], [10.64, 10.35, 1.95], [2.9, 5.33, 8.77], [1.26, 3.79, 10.69], [1.48, 1.04, 6.4], [8.68, 2.23, 8.48], [4.03, 3.41, 3.85], [7.73, 7.79, 8.17], [5.69, 6.41, 8.97], [10.88, 1.22, 8.41], [10.36, 2.96, 6.18], [0.83, 7.01, 8.49], [2.43, 2.9, 2.12], [1.06, 5.32, 2.62], [1.9, 1.19, 10.56], [7.5, 6.61, 1.26], [3.38, 9.38, 10.85], [8.14, 2.38, 2.54], [5.36, 1.98, 1.94], [2.19, 8.41, 2.1], [6.8, 0.12, 3.67], [4.09, 8.95, 3.6], [1.85, 7.05, 5.85], [6.45, 6.32, 3.62], [0.98, 9.43, 7.03], [8.61, 10.27, 7.46], [10.7, 4.34, 8.62], [7.46, 8.61, 5.41], [9.29, 3.62, 10.86], [3.5, 10.17, 6.25], [4.22, 2.02, 6.34], [0.13, 1.5, 3.93], [9.67, 0.02, 10.35], [7.22, 0.28, 9.15], [3.77, 0.6, 4.03], [2.87, 10.85, 8.75], [7.96, 4.78, 8.65], [3.26, 6.02, 3.76], [9.48, 10.29, 4.54], [10.8, 2.07, 1.32], [6.69, 2.78, 10.59], [7.46, 0.23, 0.94], [3.91, 3.42, 10.73], [0.65, 9.25, 10.66], [5.82, 4.62, 1.59]], "Si": [[8.58, 7.71, 1.74], [2.33, 6.8, 9.05], [10.66, 5.73, 2.03], [6.11, 6.13, 1.99]]}}, "density": {"method": "The volume that VASP's r²SCAN+rVV10 gave after the learned potential's quench.", "known_error": "It was 4% from the measured density (root mean square) in 45 oxide glasses and dense films.", "g_per_cm3": 3.44}, "thermal_conductivity": {"method": "Calculated by the harmonic theory of Allen and Feldman, in r²SCAN+rVV10 without spin, by our plane-wave PAW DFT code. That relaxed the cell's atoms again at its volume, to 0.003 eV/Å, and found its force constants by perturbation theory, at 500 eV and Γ. They were interpolated to 4×4×4 wavevectors, with the long-ranged forces of the Born charges. A mode's diffusivity sums its couplings to the others by the heat flux, and we gave that sum's delta function a Gaussian's standard deviation of 1.3 meV, which is four spacings of the lower half of the modes. The modes have Bose–Einstein statistics, and the structure is frozen at every temperature. Anharmonicity, the long free paths of sound waves, any electrons' heat and a film's interfaces are left out.", "known_error": "It usually reads low, and it failed its check on films. For about 55 bulk oxide glasses at room temperature, it gave a median 0.8 of the measured value, and 0.65 to 1.1 for eight in ten. About a quarter of those were measured as diffusivities, which we multiplied by our own heat capacities. For 19 oxide and nitride films the median was 0.8 too, but that range was 0.5 to 1.6, and it predicted the changes between one laboratory's films no better than assuming none. In–Zn and In–Ga–Zn oxides read 0.45 to 0.75, and no oxide of Hf or Zr could be checked. Other temperatures are nearly unchecked, and the cold values can be much lower still, as Si₃N₄'s was at 100 K.", "at_300_k_w_per_m_k": 0.737, "along_x_y_and_z_at_300_k_w_per_m_k": [0.76, 0.765, 0.684], "by_temperature_w_per_m_k": {"100 K": 0.394, "150 K": 0.534, "200 K": 0.626, "250 K": 0.69, "300 K": 0.737, "400 K": 0.798, "500 K": 0.834, "600 K": 0.856}}, "dielectric_response": {"method": "Perturbation theory in r²SCAN+rVV10 by our DFT code, on a shifted 2×2×2 mesh, with the ions' part from the harmonic modes at Γ. One soft mode can dominate that part in a cell.", "known_error": "These weren't themselves checked against measurements. In 356 oxide cells both constants were a median 2% above those of a method in VASP, whose static constant erred by about 25% against measured oxides. That one was 1.6 to 1.8 times too high for five of nine films with much La or Zr, and only 0.4 to 0.6 of the four highest measured constants, those of Nb₂O₅, SrTa₂O₆, LaLuO₃ and a bismuth borate.", "electronic_dielectric_constant": 2.71, "static_dielectric_constant": 7.27, "mean_born_charges_e": {"Al": 2.75, "Ga": 2.48, "Ge": 3.27, "O": -1.71, "Si": 3.29}}, "run_times": ["r²SCAN+rVV10 relaxation, perturbation theory with a field and Allen–Feldman sums in our DFT code (100 atoms): 501 s on 16 vCPUs (AMD EPYC)."]}